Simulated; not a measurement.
{"fragment": "MoOCl4", "formula": "MoOCl4", "face": "β-Mo₂N(001)", "about": "Part of a network of reactions for the thermal atomic layer deposition of Mo2N on itself. The slab was cut from the crystal at rev-vdW-DF2's lattice (a = 4.244, c = 7.987 Å), and is 10.3 Å thick, with its lowest 67% of atoms held and Mo and N outermost. In rev-vdW-DF2 it had the lowest surface energy of 12 endings with the film's own formula, of 8 low-index faces that aren't polar, each in its smallest cell. In rev-vdW-DF2's tests of this slab with Cl, CO and an adatom, a finer k-mesh than the energies' moved an energy of adsorption by up to 0.03 eV (1.3%), a wider cell (where the site was the same) by 0.01 eV (0.4%), and more held layers by 0.01 eV (0.6%), where the percentages are of those energies' mean size. In rev-vdW-DF2 3.5% of the bulk crystal's phonon modes are imaginary, down to 125i cm⁻¹, so it may distort, though this slab didn't. By that functional's static energies this ending would take up more N wherever the film is stable, so a lone fragment here binds to a face that would probably be partly covered. Vibrations are taken on a rigid slab, so by the reduced mass the stretch of a bond to one of its N, other than H's, can be a quarter or more too low. The film is taken to be this form of the crystal, though it may grow in another, or be amorphous.", "method": "Plane-wave PAW DFT. rev-vdW-DF2 made the structures and vibrations, from starts that learned potentials proposed, and r²SCAN+rVV10, optB88-vdW and RPBE are single points on those structures. optB88-vdW is close kin to rev-vdW-DF2, so their agreement shows little, and RPBE has no dispersion, so it binds large fragments too weakly. A star marks what is adsorbed. Each fragment is alone in its cell on a clean face, where a film that grows is crowded and rough. Energies are electronic, with no zero-point energy unless they say so. The slab is Mo72N36, with its lowest 72 atoms held, in a cell of 1.08 nm² by 27.5 Å, with a dipole correction. Its k-mesh is 2×2 shifted for structures and 3×3 shifted for energies, which are extrapolated from a Gaussian smearing of 0.2 eV. Each energy had a search for lower electronic states. rev-vdW-DF2's also tested for a magnet, and the other methods have spin only where it found one. Free molecules and solids were relaxed in rev-vdW-DF2 too, in cells and meshes of their own, and each method has one cutoff for them and the slab. Atoms count as bonded within 1.22 times the sum of their covalent radii plus 0.1 Å, and hollows of different stacking aren't told apart. Wavenumbers are with the slab held still, so by the reduced mass the stretch of a bond to one of its atoms is too low, by up to about half where that atom is much the lighter.", "search": "The learned potential PET-MAD relaxed 112 starts, which were made by bringing the free molecule down onto the face, and as that could put its centre on the slab, 72 more that were docked. It then tried 96 changes to the lowest. Another learned potential relaxed 144 more starts. DFT relaxed 3 of the proposed structures.", "known_errors": ["Against 9 binding energies of H, O and small molecules on Ru, Rh and Ir, derived from measurements, the mean absolute error was 0.33 eV (29% of the mean size) in rev-vdW-DF2, 0.49 (43%) in r²SCAN+rVV10, 0.33 (29%) in optB88-vdW and 0.29 (25%) in RPBE. In rev-vdW-DF2, all of them were too strong. RPBE's error is mostly that of NH₃ and two alkanes, which it binds too weakly or not at all. In rev-vdW-DF2, 7 differences between them of over 0.2 eV (0.61 on average) were 25% off, and 100% had the right sign. So rev-vdW-DF2 missed our pass mark (0.2 eV and 25%, with differences under 50% off and 85% right in sign). Trends between faces are barely tested. No measured case had a halogen, a precursor or a large ligand, or was on Mo or a compound.", "In all 26 whole reactions that were checked against tabulated enthalpies (of metal halides, carbonyls and RuO₄), all four methods put the way from the gaseous precursor to the film too far uphill, by a mean 1.6 to 1.9 eV a molecule (47% to 57% of the mean size). Their spread doesn't show this error, and how it's shared among the steps is unknown.", "A random 75 early fragments were searched again, about three times as hard and from another seed. In rev-vdW-DF2 that found a state over 0.1 eV lower (3% of a mean formation energy) in 6 of them, by at most 0.8 eV. The larger ones among them had had about 50 to 65 starts on PET-MAD, where later ones have 112."], "first_starts_that_became_something_else_on_PET-MAD": {"MoOCl2* + 2 Cl*": 67, "MoOCl3* + Cl*": 28}, "adsorption_energy_eV": {"reaction": "MoOCl4(g) → MoOCl4*", "rev-vdW-DF2": -6.29, "r²SCAN+rVV10": -6.99, "optB88-vdW": -6.31, "RPBE": -4.34, "range": "2.65 eV, 44% of their mean size (0.70 eV without RPBE)", "signs": "agree"}, "formation_energy_eV": {"reaction": "Mo(solid) + 4 HCl(g) + H2O(g) → MoOCl4* + 3 H2(g)", "rev-vdW-DF2": -7.09, "r²SCAN+rVV10": -7.68, "optB88-vdW": -7.46, "RPBE": -5.02, "range": "2.66 eV, 39% of their mean size (0.59 eV without RPBE)", "signs": "agree"}, "desorption": {"about": "Whole, by detailed balance with an ideal gas, assuming that every collision sticks with no barrier, on 15 sites a nm². It may react sooner. The adsorbate's atoms vibrate harmonically on a rigid slab, with imaginary modes and those under 50 cm⁻¹ raised to that, which understates the entropy of what is loosely bound.", "°C": [200, 300, 400], "rev-vdW-DF2_zero_point_change_on_adsorbing_eV": 0.03, "free_energy_of_adsorption_at_10_Pa_eV": {"rev-vdW-DF2": [-4.83, -4.53, -4.24], "r²SCAN+rVV10": [-5.52, -5.23, -4.94], "optB88-vdW": [-4.84, -4.55, -4.26], "RPBE": [-2.87, -2.58, -2.29]}, "log10_rate_constant_per_s": {"rev-vdW-DF2": [-47.7, -36.2, -28.1], "r²SCAN+rVV10": [-55.1, -42.3, -33.4], "optB88-vdW": [-47.9, -36.3, -28.2], "RPBE": [-26.9, -19.0, -13.5], "range": [28.2, 23.3, 19.9], "range_without_RPBE": [7.4, 6.1, 5.3]}}, "in_rev-vdW-DF2": {"bonded": "Mo to 4 Mo; Cl to 1 Mo (×3); O to 1 Mo", "bonds_to_the_slab_Å": {"Mo1–Mo(s)": [2.87, 2.93, 2.93, 3.09], "Cl2–Mo(s)": [2.42], "Cl3–Mo(s)": [2.42], "Cl4–Mo(s)": [2.43], "O6–Mo(s)": [2.0]}, "own_bonds_Å": {"Mo1–Cl2": 2.45, "Mo1–Cl3": 2.45, "Mo1–Cl4": 2.58, "Mo1–Cl5": 2.37, "Mo1–O6": 1.81}, "bader_charge_e": -1.47, "bader_charges_e": {"Mo1": 1.5, "Cl2": -0.51, "Cl3": -0.51, "Cl4": -0.56, "Cl5": -0.5, "O6": -0.88}, "work_function_eV": {"clean": 4.15, "with_it": 5.55}, "d_band_centre_of_the_bonded_atoms_when_clean_eV": -0.3, "largest_move_of_a_slab_atom_Å": 0.13, "wavenumbers_cm-1": "63 65 104 110 133 137 152 162 182 226 240 269 274 285 300 334 452 670", "poses_and_their_eV_above_it_on_the_structures_mesh": [["Mo to 4 Mo; Cl to 1 Mo (×3); O to 1 Mo", 0.0], ["Mo to 4 Mo; Cl to 1 Mo (×3); O to 1 Mo", 0.2]], "structure_Å": "Mo1 0.00 0.00 1.88; Cl2 -1.60 1.83 2.19; Cl3 1.82 -1.60 2.19; Cl4 1.82 1.81 2.16; Cl5 -0.05 -0.05 4.25; O6 -1.28 -1.27 1.73; Mo(s) -1.36 -1.35 -0.27; Mo(s) 1.59 1.59 -0.24; Mo(s) -1.33 1.57 -0.21; Mo(s) 1.57 -1.33 -0.21"}, "doubts": ["Some of these results are doubtful; see the notes after them."], "notes_on_the_results": {"doubts": ["In DFT 1 of its 3 starts didn't stay whole, and the lowest of those became MoOCl2* + 2 Cl*, so this minimum may be a high and short-lived one, whose energy is no guide to how strongly the face binds it."]}, "run_times": ["a search for a fragment's poses with the learned potential PET-MAD (114 atoms): 1,394 s on 16 vCPUs (AMD EPYC).", "relaxations with a learned potential, and not DFT (114 atoms): 40 s on one shared H100.", "rev-vdW-DF2 relaxation of a slab, 4 runs (108 to 114 atoms): 56 to 706 s each on 16 vCPUs (AMD EPYC, Intel Xeon).", "rev-vdW-DF2 single point on a slab, with a search for lower electronic states, 3 runs (108 to 114 atoms): 31 to 1,487 s each on 16 vCPUs (AMD EPYC, Intel Xeon).", "r²SCAN+rVV10 single point on a slab, with a search for lower electronic states, 2 runs (108 to 114 atoms): 194 to 227 s each on 16 vCPUs (AMD EPYC).", "optB88-vdW single point on a slab, with a search for lower electronic states, 2 runs (108 to 114 atoms): 95 to 103 s each on 16 vCPUs (Intel Xeon).", "RPBE single point on a slab, with a search for lower electronic states, 2 runs (108 to 114 atoms): 59 to 122 s each on 16 vCPUs (AMD EPYC, Intel Xeon).", "rev-vdW-DF2 force constants of an adsorbate by finite differences in the DFT code (114 atoms): 650 s on 16 vCPUs (AMD EPYC)."]}